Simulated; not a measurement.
{"material": "amorphous Sc₀.₉Al₀.₁O₁.₅ on 4H-SiC", "family": "amorphous insulators on GaN and silicon carbide", "design": {"channel": "4H-SiC", "host": "Sc", "guest": "Al", "share": 0.1, "nitrogen": 0}, "what": "one cell of amorphous Sc₀.₉Al₀.₁O₁.₅", "formula": "Al4Sc38O63", "method": "Quenched from the melt with the learned potential PET-MAD, which also gave the vibrations, and relaxed with its cell in r²SCAN (our DFT code). The gap with vibrations is from one snapshot, so its difference from the gap at rest is noisy. A gap is at Γ. It passes over one filled level for every 20 anions, and up to as many empty ones that are spread over fewer than ten atoms. The number of empty levels that are passed over is 1 in r²SCAN, 0 in HSE06, and in dielectric-dependent PBE0 0 at rest and 0 in the snapshot. So those four gaps may not all end on the same level. With no empty level passed over in each, and the same filled ones, the gaps would be 4.16, 5.38, 6.05 and 5.94 eV. Our DFT code is version 0.2.0, and VASP is version 6.6.1, in our patched build r10. PET-MAD gives forces in two ways, as the gradient of its energy and by a quicker direct prediction, which needn't agree with it. This cell was quenched with the gradient, and the glasses in the method's own check against measurements with the direct forces. The optical permittivity is from r²SCAN in VASP.", "check_against_measurements": {"summary": "Barriers for holes were compared with 18 photoemission values from three groups, mostly of simple oxides on GaN. A change of insulator within one group's values was 0.63 eV off, against 1.03 eV for predicting no change, but among the metal oxides alone it was hardly better than predicting no change. Barriers for electrons failed the same check (1.6 eV off, no better than no change), and oxynitrides, the interface's own dipole and the other properties are unchecked.", "properties": {"barrier for holes": {"bar": "missed, with an error in a change of 0.63 eV, where 0.5 was allowed and predicting no change gives 1.03", "least_change_taken_as_resolved": "0.65 eV"}}, "failed": {"barrier for electrons": "an error in a change of 1.63 eV, against a bar of 0.50 and 1.60 for predicting no change"}}, "known_limit": "Against 12 measured cases on GaN and SiC, ten of this method's conduction edges were within about 0.8 eV, as often high as low. MgO's was about 3 eV too low, and that of an oxide of Al and Ti 1.5 eV too high. So a change in the barrier for electrons between insulators was no better than predicting none.", "caveats": ["By our own rule, a cell is partly crystallised if its cations' strongest Bragg peak is over half a perfect crystal's. Glassy ones have 0.15 to 0.4 of it, and some lie between.", "The hybrid's gaps of these glasses can miss those of real films by about 2 eV either way. Silica's is 9.9 eV against a measured 8.9 (Afanas'ev and Stesmans, 2000), and MgO's barriers on GaN are 2.3 eV for holes and 0.1 for electrons, against a measured 1.2 and 2.8 (Supardan and colleagues, 2019)."], "quench_ps": 14.1, "partly_crystallised": false, "density_g_cm3": 3.7, "optical_permittivity_zz": 4.145, "gap_ev": {"r2scan": 4.318, "hse06": 5.376, "dielectric_dependent_pbe0": 6.052, "dielectric_dependent_pbe0_with_vibrations": 5.937}, "cations": {"Al": {"anions_around": 4.5, "median_bond_angstrom": 1.796}, "Sc": {"anions_around": 6.079, "median_bond_angstrom": 2.119}}, "largest_force_left_ev_angstrom": 0.024, "structure_from_learned_potential": {"lattice_angstrom": [[10.836, 0.0, 0.0], [0.0, 10.836, 0.0], [0.0, 0.0, 10.836]], "sites_fractional": [["O", 0.15, 0.8596, 0.0726], ["Al", 0.98, 0.2144, 0.1446], ["Sc", 0.5732, 0.7812, 0.6683], ["Sc", 0.4404, 0.5037, 0.0964], ["Sc", 0.1595, 0.6326, 0.5435], ["Sc", 0.9968, 0.4194, 0.5315], ["O", 0.1767, 0.1814, 0.9101], ["O", 0.9608, 0.6101, 0.5717], ["O", 0.819, 0.4351, 0.0411], ["O", 0.6622, 0.7252, 0.8514], ["O", 0.5054, 0.0648, 0.4436], ["O", 0.1363, 0.7271, 0.7344], ["Sc", 0.1107, 0.0102, 0.9827], ["Sc", 0.2209, 0.7059, 0.1365], ["O", 0.9371, 0.1084, 0.4611], ["Sc", 0.702, 0.5457, 0.9455], ["Al", 0.0428, 0.8712, 0.7595], ["Sc", 0.5564, 0.0401, 0.8494], ["Al", 0.4076, 0.0408, 0.0716], ["Sc", 0.7876, 0.1983, 0.3927], ["O", 0.5555, 0.5835, 0.3516], ["O", 0.0254, 0.9607, 0.6244], ["O", 0.5974, 0.3652, 0.5919], ["O", 0.9548, 0.9489, 0.8898], ["O", 0.2575, 0.0739, 0.1162], ["Sc", 0.5406, 0.5096, 0.7082], ["Sc", 0.763, 0.308, 0.6866], ["O", 0.8928, 0.6241, 0.9288], ["O", 0.5164, 0.0933, 0.1779], ["Sc", 0.4866, 0.7341, 0.9295], ["O", 0.5053, 0.5305, 0.8994], ["O", 0.6305, 0.3108, 0.3382], ["Sc", 0.6373, 0.9504, 0.1395], ["O", 0.8267, 0.3627, 0.4953], ["O", 0.2834, 0.0005, 0.6118], ["Sc", 0.8573, 0.0355, 0.6104], ["O", 0.7108, 0.9726, 0.9517], ["Sc", 0.2922, 0.1096, 0.7686], ["Sc", 0.2921, 0.5187, 0.8449], ["O", 0.5785, 0.3725, 0.0698], ["O", 0.4677, 0.8894, 0.7793], ["O", 0.3233, 0.6513, 0.9896], ["O", 0.3459, 0.323, 0.2214], ["Sc", 0.2973, 0.8277, 0.7022], ["Sc", 0.4676, 0.218, 0.3126], ["O", 0.7211, 0.893, 0.6033], ["O", 0.8524, 0.2583, 0.2291], ["O", 0.7018, 0.1505, 0.5642], ["O", 0.096, 0.3327, 0.155], ["Sc", 0.394, 0.6725, 0.3821], ["Sc", 0.8223, 0.729, 0.5741], ["O", 0.8076, 0.7753, 0.3881], ["O", 0.7974, 0.8223, 0.1321], ["O", 0.9519, 0.2177, 0.9824], ["Sc", 0.2125, 0.4279, 0.3151], ["Sc", 0.8898, 0.92, 0.2622], ["O", 0.5909, 0.6372, 0.0861], ["Sc", 0.1219, 0.1064, 0.5248], ["Sc", 0.9901, 0.4923, 0.0389], ["O", 0.741, 0.0273, 0.301], ["O", 0.6715, 0.1943, 0.8505], ["O", 0.1014, 0.464, 0.8942], ["Sc", 0.674, 0.6883, 0.2476], ["O", 0.2714, 0.7717, 0.5201], ["O", 0.3054, 0.8218, 0.2814], ["O", 0.1579, 0.4908, 0.664], ["O", 0.0566, 0.6126, 0.1541], ["O", 0.3407, 0.3914, 0.9781], ["O", 0.6683, 0.6196, 0.5969], ["O", 0.4058, 0.2678, 0.484], ["Sc", 0.1672, 0.9473, 0.2418], ["Sc", 0.0481, 0.2852, 0.813], ["Sc", 0.8223, 0.8056, 0.922], ["Sc", 0.2494, 0.2627, 0.0681], ["O", 0.1931, 0.9447, 0.8241], ["O", 0.5765, 0.8412, 0.2728], ["O", 0.9026, 0.7727, 0.7444], ["O", 0.0074, 0.053, 0.1691], ["O", 0.3906, 0.3968, 0.7375], ["O", 0.9304, 0.4055, 0.717], ["O", 0.0377, 0.822, 0.3092], ["O", 0.6785, 0.4267, 0.8058], ["O", 0.3055, 0.5223, 0.4677], ["Sc", 0.9573, 0.6505, 0.3077], ["Sc", 0.2825, 0.364, 0.5821], ["Al", 0.5329, 0.1948, 0.5659], ["Sc", 0.5213, 0.3202, 0.9001], ["O", 0.2197, 0.0523, 0.3817], ["O", 0.4821, 0.9053, 0.024], ["O", 0.4737, 0.1438, 0.7092], ["O", 0.3189, 0.5723, 0.23], ["O", 0.1721, 0.2215, 0.6754], ["O", 0.425, 0.1408, 0.9405], ["Sc", 0.8295, 0.1099, 0.9035], ["Sc", 0.6342, 0.9281, 0.4279], ["O", 0.4177, 0.6675, 0.7308], ["O", 0.792, 0.5376, 0.2883], ["Sc", 0.6678, 0.4694, 0.4497], ["Sc", 0.352, 0.941, 0.4519], ["Sc", 0.9965, 0.5877, 0.7664], ["Sc", 0.7265, 0.3849, 0.1852], ["O", 0.1374, 0.3132, 0.4556], ["O", 0.498, 0.8169, 0.5039], ["O", 0.0742, 0.5389, 0.391], ["O", 0.8967, 0.1662, 0.7392]]}, "structure_after_r2scan": {"lattice_angstrom": [[10.84, -0.146, -0.009], [-0.146, 10.68, -0.121], [-0.009, -0.121, 10.95]], "sites_fractional": [["O", 0.1467, 0.8527, 0.0725], ["Al", 0.9791, 0.2182, 0.143], ["Sc", 0.574, 0.7802, 0.6656], ["Sc", 0.4413, 0.5042, 0.0987], ["Sc", 0.1599, 0.6313, 0.5419], ["Sc", 0.9967, 0.4174, 0.5304], ["O", 0.1715, 0.1813, 0.9121], ["O", 0.9602, 0.6105, 0.5668], ["O", 0.8124, 0.4538, 0.0547], ["O", 0.6634, 0.7255, 0.8521], ["O", 0.507, 0.0624, 0.4444], ["O", 0.1346, 0.7299, 0.7272], ["Sc", 0.1158, 0.0036, 0.9829], ["Sc", 0.2211, 0.7016, 0.1361], ["O", 0.9371, 0.1099, 0.4605], ["Sc", 0.7005, 0.5501, 0.9484], ["Al", 0.0428, 0.8746, 0.7551], ["Sc", 0.5585, 0.0407, 0.8529], ["Al", 0.4103, 0.041, 0.072], ["Sc", 0.7874, 0.1987, 0.3927], ["O", 0.5535, 0.5778, 0.3474], ["O", 0.0238, 0.9617, 0.6221], ["O", 0.5977, 0.3628, 0.5937], ["O", 0.9573, 0.9538, 0.8868], ["O", 0.2599, 0.0699, 0.1143], ["Sc", 0.5418, 0.5075, 0.7099], ["Sc", 0.7628, 0.3086, 0.6887], ["O", 0.8964, 0.6258, 0.9249], ["O", 0.5176, 0.0924, 0.1807], ["Sc", 0.4871, 0.7339, 0.9262], ["O", 0.5051, 0.5294, 0.8991], ["O", 0.6297, 0.3072, 0.3408], ["Sc", 0.6362, 0.9478, 0.1418], ["O", 0.8246, 0.3634, 0.4969], ["O", 0.2857, 0.0023, 0.6125], ["Sc", 0.8575, 0.0386, 0.6096], ["O", 0.7137, 0.9757, 0.9556], ["Sc", 0.2922, 0.115, 0.7682], ["Sc", 0.2942, 0.5175, 0.8466], ["O", 0.5769, 0.3723, 0.0686], ["O", 0.4709, 0.8881, 0.7787], ["O", 0.325, 0.6504, 0.9906], ["O", 0.3486, 0.321, 0.2233], ["Sc", 0.2991, 0.8298, 0.7005], ["Sc", 0.4635, 0.2144, 0.3174], ["O", 0.722, 0.8923, 0.6051], ["O", 0.8518, 0.2587, 0.2283], ["O", 0.7024, 0.148, 0.5639], ["O", 0.1021, 0.3313, 0.1597], ["Sc", 0.3956, 0.67, 0.38], ["Sc", 0.824, 0.7303, 0.572], ["O", 0.8049, 0.7804, 0.3881], ["O", 0.7952, 0.8203, 0.1311], ["O", 0.9458, 0.243, 0.9843], ["Sc", 0.2106, 0.4222, 0.3133], ["Sc", 0.8893, 0.9213, 0.2605], ["O", 0.589, 0.6398, 0.0861], ["Sc", 0.1224, 0.1073, 0.5226], ["Sc", 0.9868, 0.492, 0.0321], ["O", 0.7402, 0.0261, 0.3001], ["O", 0.6755, 0.1954, 0.8515], ["O", 0.1043, 0.4684, 0.8901], ["Sc", 0.6751, 0.6861, 0.2477], ["O", 0.2737, 0.7719, 0.5193], ["O", 0.3027, 0.822, 0.2809], ["O", 0.1551, 0.4895, 0.6593], ["O", 0.0538, 0.6077, 0.1559], ["O", 0.341, 0.39, 0.9784], ["O", 0.6671, 0.6194, 0.5958], ["O", 0.4043, 0.263, 0.4883], ["Sc", 0.1682, 0.9463, 0.2407], ["Sc", 0.0503, 0.288, 0.8117], ["Sc", 0.8242, 0.8088, 0.9211], ["Sc", 0.2518, 0.2604, 0.0697], ["O", 0.1954, 0.945, 0.822], ["O", 0.5739, 0.8366, 0.2741], ["O", 0.9019, 0.7724, 0.7428], ["O", 0.006, 0.0549, 0.1599], ["O", 0.3881, 0.3934, 0.7373], ["O", 0.9305, 0.4071, 0.7155], ["O", 0.0349, 0.8242, 0.3085], ["O", 0.6788, 0.4281, 0.8073], ["O", 0.3061, 0.5213, 0.4662], ["Sc", 0.9578, 0.6461, 0.3089], ["Sc", 0.282, 0.3655, 0.5798], ["Al", 0.5322, 0.193, 0.5688], ["Sc", 0.5197, 0.3201, 0.8989], ["O", 0.2235, 0.053, 0.3819], ["O", 0.4833, 0.9052, 0.0224], ["O", 0.4773, 0.1467, 0.7147], ["O", 0.3165, 0.5697, 0.229], ["O", 0.1711, 0.2221, 0.6764], ["O", 0.4252, 0.1403, 0.9429], ["Sc", 0.8319, 0.1162, 0.9062], ["Sc", 0.6362, 0.9257, 0.4285], ["O", 0.417, 0.6634, 0.7322], ["O", 0.7889, 0.5364, 0.2989], ["Sc", 0.6668, 0.4692, 0.4502], ["Sc", 0.3515, 0.9403, 0.452], ["Sc", 0.9962, 0.5899, 0.7633], ["Sc", 0.7222, 0.3811, 0.1876], ["O", 0.1367, 0.3082, 0.4559], ["O", 0.4989, 0.8138, 0.5039], ["O", 0.0751, 0.535, 0.3898], ["O", 0.8969, 0.1681, 0.7418]]}, "run_times": ["r²SCAN and HSE06 on the channel's crystal in our DFT code (8 atoms): 8 s on 16 vCPUs (Intel Xeon).", "melt and quench of the insulator on the channel with PET-MAD, 10 runs (280 atoms): 780 to 4,178 s each on 16 vCPUs (AMD EPYC).", "r²SCAN relaxation of the stack in our DFT code, 10 runs (376 atoms): 167 to 543 s each on 16 vCPUs (AMD EPYC, Intel Xeon).", "melt, quench and vibrations of the glass with PET-MAD, on its energy's gradient, 6 runs (105 atoms): 2,249 to 2,988 s each on 4 vCPUs (Intel Xeon).", "r²SCAN relaxation of the glass in our DFT code, 6 runs (105 atoms): 82 to 464 s each on 16 vCPUs (AMD EPYC, Intel Xeon).", "levels of the glass in our DFT code, once with HSE06 and twice with dielectric-dependent PBE0, 6 runs (105 atoms): 220 to 344 s each on 16 vCPUs (AMD EPYC)."]}